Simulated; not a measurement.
{"series": "A radical breaks one of a surface atom's bonds (the etchant: Br; the surface: Si(100)-(2×1), with one Br on each dimer atom; the site: 1; the atom's end groups: Br; the atom's bonds to the solid: 3; the atom that the radical attacks: the reacting one; the kind of bond: one to the solid)", "what_changes": "the bond", "about": "These values are gathered from the members' own records, and the series may have further members that aren't given here. A pair of members is compared in the methods that have both. The methods disagree on it if two put it in opposite orders, each by more than any stated margin, and it's otherwise too close to tell if one is within that margin. Signs are counted likewise. A percentage is null where the mean size is within the margin. Agreement between methods doesn't show that they're right.", "quantities": [{"quantity": "the adsorption energy, in eV", "methods_and_checks": ["Plane-wave PAW DFT on slabs in the DFT code, with no zero-point terms. A learned potential proposed the structures, r²SCAN+rVV10 converged them, and any other method is a single point on those. For five abstractions of H from silanes and germane by H or Br atoms in the gas, whose measured activation energies are 0.03 to 0.22 eV, r²SCAN+rVV10 and HSE06-D3(BJ) gave no barrier, and CCSD(T) on r²SCAN+rVV10's paths was 67% too low, so all missed our mark. The highest step of one atom's removal didn't predict the measured activation energies of eight whole etches of Si and SiO₂, and missed our mark. Three of those, all by halogens or their atoms, had a stage for which no path to a stable product was found, and the other five were off by 0.8 eV on average (about 80%). RPBE has no dispersion term, so can put a state that dispersion binds, as it does a large adsorbed molecule, far too high. The methods' agreement is therefore also counted without it. A value “on a cluster” is a hybrid's on the slab, corrected to the named method on a cluster that is cut from it, and so isn't independent of that hybrid's."], "members": [{"member": "to *Si (a back bond)", "note": "Its own record lists a doubt.", "r²SCAN+rVV10": -0.37, "HSE06-D3(BJ)": -0.3, "rev-vdW-DF2": -0.46, "RPBE": -0.12, "ωB97M-V on a cluster": -0.25}, {"member": "to *SiBr (a dimer bond)", "note": "Its own record lists a doubt.", "r²SCAN+rVV10": -0.37, "HSE06-D3(BJ)": -0.3, "rev-vdW-DF2": -0.46, "RPBE": -0.12, "ωB97M-V on a cluster": -0.25}], "agreement": {"margin": 0.03, "all methods but RPBE and ωB97M-V on a cluster": {"on_each_member's_sign": {"agree": 2, "disagree": 0}, "on_each_pair's_order": {"agree": 0, "disagree": 0, "too_close_to_tell": 1}}, "all methods": {"on_each_member's_sign": {"agree": 2, "disagree": 0}, "on_each_pair's_order": {"agree": 0, "disagree": 0, "too_close_to_tell": 1}}, "HSE06-D3(BJ) against r²SCAN+rVV10": {"on_each_member's_sign": {"agree": 2, "disagree": 0}, "on_each_pair's_order": {"agree": 0, "disagree": 0, "too_close_to_tell": 1}, "mean_difference": 0.07, "mean_absolute_difference_as_percent_of_the_mean_size": 18.9, "mean_absolute_difference_in_changes_between_members_as_percent_of_their_mean_size": null}, "rev-vdW-DF2 against r²SCAN+rVV10": {"on_each_member's_sign": {"agree": 2, "disagree": 0}, "on_each_pair's_order": {"agree": 0, "disagree": 0, "too_close_to_tell": 1}, "mean_difference": -0.09, "mean_absolute_difference_as_percent_of_the_mean_size": 24.3, "mean_absolute_difference_in_changes_between_members_as_percent_of_their_mean_size": null}, "RPBE against r²SCAN+rVV10": {"on_each_member's_sign": {"agree": 2, "disagree": 0}, "on_each_pair's_order": {"agree": 0, "disagree": 0, "too_close_to_tell": 1}, "mean_difference": 0.25, "mean_absolute_difference_as_percent_of_the_mean_size": 67.6, "mean_absolute_difference_in_changes_between_members_as_percent_of_their_mean_size": null}, "ωB97M-V on a cluster against r²SCAN+rVV10": {"on_each_member's_sign": {"agree": 2, "disagree": 0}, "on_each_pair's_order": {"agree": 0, "disagree": 0, "too_close_to_tell": 1}, "mean_difference": 0.12, "mean_absolute_difference_as_percent_of_the_mean_size": 32.4, "mean_absolute_difference_in_changes_between_members_as_percent_of_their_mean_size": null}}}]}